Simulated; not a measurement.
{"formula": "Bi2FeGaO6", "space_group": "P1", "property": "Bader charges", "method": {"name": "r²SCAN+U (U = 2.5 eV on Fe), with Bader's analysis of the density", "program": "our DFT code", "known_error": "In our tests on over 100 crystals, our DFT code's and VASP's mean charges of an element differed by 0.01 e in the median, and by about 0.3 e at most, in perchlorates, where our DFT code's match a calculation with all the electrons."}, "notes": ["Sites are numbered by element in the order of the structure's list, and are given only where an element's atoms differ by 0.05 e or more.", "A Bader charge is not an oxidation state: in a salt it's usually smaller, and in an alloy it also counts how the atoms share the space.", "Our own script averages the atoms' charges, and gives any maximum of the density on a bond between two like atoms of a non-metal or metalloid to those atoms.", "The values leave out spin–orbit coupling.", "The remaining notes are on the crystal's structure and ground state.", "In our tests on oxides, the gap in r²SCAN with a U missed measured ones by 0.5 eV on average, and was about as often too wide as too narrow.", "With spin–orbit coupling a gap in r²SCAN+U is usually too narrow, so it needn't be nearer the real one than the gap without.", "r²SCAN+U can choose the wrong magnetic order, or give one to a crystal that really has none."], "values": {"mean_charges_e": {"Bi": 1.94, "Fe": 1.86, "Ga": 1.97, "O": -1.28}, "charges_of_unlike_sites_e": {"O1": -1.29, "O2": -1.27, "O3": -1.28, "O4": -1.28, "O5": -1.31, "O6": -1.26}, "mean_basin_volumes_Å3": {"Bi": 19.0, "Fe": 8.5, "Ga": 8.0, "O": 13.2}}, "structure": {"cell": {"a": 3.812, "b": 5.996, "c": 6.049, "alpha": 75.39, "beta": 87.4, "gamma": 87.63}, "sites": [["Bi", "1a", 0, 0, 0], ["Bi", "1a", -0.0485, 0.5078, 0.5097], ["Fe", "1a", 0.5426, 0.5333, 0.0449], ["Ga", "1a", 0.5436, 0.0289, 0.5475], ["O", "1a", 0.0449, 0.0831, 0.6183], ["O", "1a", 0.0405, 0.6066, 0.1032], ["O", "1a", 0.5599, 0.3389, 0.3614], ["O", "1a", 0.5432, 0.8669, 0.8722], ["O", "1a", 0.5854, 0.8196, 0.3733], ["O", "1a", 0.592, 0.3549, 0.8374]], "relaxed_in": "r²SCAN+U (U = 2.5 eV on Fe)", "starting_structure": "a calculated one from the Materials Project"}, "ground_state": {"method": "r²SCAN+U", "program": "our DFT code", "energy_above_hull_meV_per_atom": 20, "magnetic_order": "antiferromagnetic"}, "run_times": {"this_property": ["Our DFT code, r²SCAN+U single point with Bader charges (20 atoms, 150 k-points, spin-polarised): 75 s on 16 vCPUs (AMD EPYC)."]}}